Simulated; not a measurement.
{"formula": "Y2Ru2O7", "space_group": "Fd-3m", "property": "barrier to an ion's migration", "of": {"ion": "O", "charge": -2, "mechanism": "vacancy", "path": "the easiest"}, "method": {"name": "HSE06 in a supercell, on paths from nudged elastic bands in the learned potential PET-OMat", "program": "The DFT code, with UPET 0.3.1 and ASE 3.30 for the paths", "known_error": "In our tests on 21 barriers of charged defects in insulators, nearly all of them vacancies, HSE06 missed the measured one by 0.16 eV on average and was too low in 17, where r²SCAN missed by 0.13 eV; none of those tests was on a magnet."}, "notes": ["The barrier is the least energy, above the lowest form of one isolated vacancy, at which the hops that were found join into an endless path. The energy to make the vacancy, its binding to other defects, and zero-point motion are left out.", "The supercell has 88 atoms and repeats every 10.1 Å, with the crystal's lattice held. The vacancy is made by removing O²⁻, against a uniform background charge, so no polaron goes with it. The lattice is r²SCAN's, and HSE06's own could give another barrier. The potential has no notion of charge, so its own energies may be those of another charge.", "The potential's own figures and the size corrections come from structures that the learned potential PET-OMat relaxed and DFT didn't. The potential was trained on PBE, and has no notion of charge.", "Each energy has its own size correction, for the strain between the defect and its periodic copies, which the potential finds in a cell of 176 atoms. By a sum over point charges, the charge's interaction with its copies makes the barrier too high by about 0.4 eV divided by the static permittivity, which wasn't calculated.", "HSE06 samples the supercell's whole zone with a mesh of 4 k-points.", "PET-OMat takes no spins as input, and learned mostly from parallel ones.", "An element's sites are numbered in the order in which the structure lists them.", "The search follows a limited number of forms and hops, and can miss a lower path.", "Fixed settings of the search for hops, unless a run says otherwise: BFGS relaxes the defect's forms to 0.015 eV/Å or for 150 steps, whichever comes first. Each hop is first relaxed halfway along, in up to 5 of the roomiest ways past the atoms in between. Only hops that may bear on a barrier, and a few more, get a band, by one of those ways. Another way gets one only if its middle lies below that band's top, so a lower way can be missed. A band starts with 5 to 9 images between its ends, and has springs of 1 eV/Å² and the improved tangent. FIRE moves it to 0.3 eV/Å or for 25 steps, and then, with its top image climbing and looser limits for the others, to 0.04 eV/Å or for 80 steps. A band that passes a resting place is split there. A top image that hasn't settled is then moved on its own, by BFGS. A hop is given up if its ends relax to other places, if over 0.12 eV/Å is left on its top image, or if an atom jumps over 2.2 Å between images. In a larger cell BFGS relaxes each form and saddle to 0.01 eV/Å or for 110 steps, with a saddle kept from moving along its band. Any band still running 120 minutes into the search is stopped, and so is any relaxation at 180 minutes.", "Fixed settings of DFT's correction of a hop: it takes up to 10 quasi-Newton steps, which start from the potential's force constants and move no atom over 0.2 Å. They end once the next is predicted to change the energy by under 0.02 eV, or 0.06 after the last that is allowed, and that change is added. A saddle whose first forces reach 0.15 eV/Å (rms) is also tested by a step off it, if any step is left. HSE06 takes its own such steps after the semilocal functional's, from that one's geometry and force constants wherever it has settled the cell.", "The remaining notes are on the crystal's structure and ground state.", "r²SCAN can choose the wrong magnetic order, or give one to a crystal that really has none."], "caution": "The crystal's structure or ground state is in some doubt; see the notes after the results.", "structure": {"origin_choice": 2, "cell": {"a": 10.148}, "sites": [["Y", "16c", 0, 0, 0], ["Ru", "16d", 0.5, 0.5, 0.5], ["O", "8a", 0.125, 0.125, 0.125], ["O", "48f", 0.4138, 0.125, 0.125]], "relaxed_in": "r²SCAN", "starting_structure": "a calculated one from the Materials Project"}, "values": {"barrier_eV": 0.68, "path_crosses_the_crystal": "in all three directions", "hops_calculated_in_DFT": [{"between": "O2 and O2", "length_Å": 2.6, "saddle_above_the_lowest_form_eV": 0.68}], "neighbours_of_the_moving_ion": {"at_the_limiting_saddle": "1 Ru at 1.79 Å and 1 Y at 2.19 Å", "nearest_other_atom_there": "O at 2.65 Å", "nearest_Ru_there_had_they_not_moved": "1.68 Å", "nearest_Ru_when_it_is_on_its_lattice_site": "2 at 2.00 Å"}, "size_correction_in_the_barrier_eV": -0.04, "by_the_learned_potential_alone": {"barrier_eV": 0.82, "energies_along_the_limiting_hop_without_size_correction_eV": [0.01, 0.23, 0.67, 0.85, 0.73, 0.31, 0.02], "limiting_hop_bows_by_Å": 0.1}}, "ground_state": {"method": "r²SCAN", "program": "dft", "energy_above_hull_meV_per_atom": 0, "magnetic_order": "antiferromagnetic", "kind_of_order_is_decided_in_this_method": false}, "notes_on_the_results": {"notes": ["As the potential relaxes it, without DFT, the vacancy is lowest at O2. It is 1.83 eV higher at O1.", "For comparison, r²SCAN by the DFT code puts the limiting saddle 0.79 eV above the same form of the vacancy, with the same correction for the cell's size, where HSE06 has 0.68.", "The supercell's net moment is 0.0 μB with the vacancy at rest, and 0.0 at the saddle. Each was started from one pattern of spins, and other states of the spins or orbitals, which weren't searched, could shift the barrier.", "On the vacancy as r²SCAN had relaxed it, HSE06 found forces of 0.27 eV/Å (rms), and took 3 steps, which moved atoms by up to 0.04 Å. On the saddle as r²SCAN had relaxed it, HSE06 found forces of 0.22 eV/Å (rms), and took 2 steps, which moved atoms by up to 0.04 Å.", "Of 4 candidate hops, the potential has a finished band for 2. With no correction for the cell's size, it has the limiting hop's top at 0.85 eV. The lowest hop that this calculation left to the potential is one from O2 to O2, of 3.03 Å along ⟨110⟩, with its top at 0.71 eV. Those with no finished band include one from O2 to O1, of 2.93 Å along ⟨100⟩, whose roughly relaxed middle lies at 2.56 eV.", "In the supercell the potential has 0.85 eV for the saddle that limits its own easiest path, and on the same structures, with no atom moved, a second potential, MACE-MPA-0, has 0.99 eV.", "The remaining notes are on the crystal's structure and ground state.", "The magnetic order is undecided, since the states that were compared may fill their orbitals differently.", "In its magnetic order, a distortion shifts atoms by up to 0.01 Å, which is averaged out in the structure that is given.", "Without a U, the gap in r²SCAN of a compound with moments on an open d shell can be several times too narrow.", "The ground state leaves out spin–orbit coupling, which is strong on Ru, and can change or remove the moments, and with them the order and any gap."]}, "run_times": {"this_property": ["PBEsol+U single point, 2 runs (44 atoms, 4 k-points, spin-polarised): 14 to 16 s each on 4 vCPUs (AMD EPYC).", "PBEsol+U search for the lowest filling of the orbitals (44 atoms, 4 k-points, spin-polarised, light settings): 2.3 min on 4 vCPUs (AMD EPYC).", "HSE06 single point, 2 runs (44 atoms, 4 k-points, spin-polarised): 3.1 to 3.6 min each on 16 vCPUs (AMD EPYC).", "HSE06 single point, 8 runs (87 atoms, 4 k-points, spin-polarised, charged cell): 39 to 48 min each on 32 vCPUs (AMD EPYC), summing to 5.7 h.", "r²SCAN single point (44 atoms, 4 k-points, spin-polarised): 18 s on 4 vCPUs (AMD EPYC).", "r²SCAN single point, 7 runs (87 atoms, 4 k-points, spin-polarised, charged cell): 34 to 76 s each on 16 vCPUs, summing to 5.0 min.", "The learned potential PET-OMat, relaxations and nudged elastic bands for a vacancy's hops, then single points of the smaller cell in MACE-MPA-0 (87 atoms, at least 2 paths, minima and saddles relaxed again with 175 atoms): 3.1 min on 16 vCPUs (AMD EPYC).", "The learned potential PET-OMat, finite-difference Hessian to precondition DFT's steps, 2 runs (87 atoms): 55 to 56 s each on 4 vCPUs (Intel Xeon).", "Together these used 186 vCPU-hours."]}}